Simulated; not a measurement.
{"formula": "BaRuSi", "space_group": "P4/nmm", "property": "orbital make-up of the electronic states", "method": {"name": "r²SCAN, with Löwdin's projections of the states", "program": "our DFT code", "known_error": "In our tests on 61 crystals, our DFT code and VASP agreed within 0.05 eV on a centre and 1 point on a share nine times in ten, but another choice of orbitals often changes a share by 10 to 60% of itself, and typically moves a centre by 0.1 eV, or by 0.3 for an early metal's d and 0.7 for a metal's p."}, "notes": ["Our DFT code projects the states on free atoms' orbitals, made orthogonal by Löwdin's method, and our own script averages over energy, so counts and shares are approximate.", "A shell's centre is the mean energy of the middle 80% of its filled states, over all its element's atoms, and its marks are the means around their 10% and 90% points. Its count includes its share of the bonds, so a formally empty shell has one too.", "Energies are from the Fermi level, and states are counted down to −12 eV, or −17 for Ba 5p and Si 3p. A shell may have gaps between its marks, so its centre is a mean and needn't be a level. Weight in a distant band can pull a mark far out, and the centre too.", "Densities of states are of both spins, and are converged to about 5%, except beside narrow peaks and in dips. Those at the Fermi level are averaged over about 0.1 eV, so beside a steep edge they take in its tail.", "The rest of the states lies in shells that aren't named, such as most elements' outer s, or in no orbital, as between the atoms. Most metals' empty p shells aren't projected on, so their neighbours' counts and shares take in part of that weight.", "The empty d shell of Ba is projected on for the shares, and not for the counts.", "The d shell of Ba is wide enough to take in part of the neighbours' states, so its weight at the Fermi level can be too high.", "These states are calculated without spin–orbit coupling, which would split Ba 5p."], "caution": "The crystal's structure or ground state is in some doubt; see the notes after the results.", "structure": {"origin_choice": 2, "cell": {"a": 4.293, "c": 9.711}, "sites": [["Ba", "2c", 0.25, 0.25, 0.273], ["Ru", "2a", 0.75, 0.25, 0], ["Si", "2c", 0.25, 0.25, 0.8968]], "relaxed_in": "r²SCAN", "starting_structure": "a calculated one, made by putting other elements into a structure from the Materials Project or the Crystallography Open Database and relaxing it with the learned potential PET-OMat"}, "values": {"filled_shells": {"Ba 5p": {"electrons_per_atom": 6.0, "centre_eV": -14.08, "lower_mark_eV": -14.3, "upper_mark_eV": -13.9}, "Ru 4d": {"electrons_per_atom": 7.7, "centre_eV": -2.39, "lower_mark_eV": -4.8, "upper_mark_eV": -0.8}, "Si 3p": {"electrons_per_atom": 3.0, "centre_eV": -2.95, "lower_mark_eV": -4.9, "upper_mark_eV": -0.7}}, "states_at_the_fermi_level_per_eV_per_atom": 0.49, "mean_states_per_eV_per_atom_in_ranges_from_the_fermi_level": {"−1.5 to 0 eV": 0.8, "−0.3 to 0 eV": 0.5, "0 to 0.3 eV": 0.72, "0 to 1.5 eV": 0.57}, "shares_at_the_fermi_level_percent": {"Ba 5d": 36, "Ru 4d": 28, "Si 3p": 21, "the rest": 15}, "states_at_the_fermi_level_per_eV_per_atom_of_its_element": {"Ba 5d": 0.54, "Ru 4d": 0.41, "Si 3p": 0.31}}, "ground_state": {"method": "r²SCAN", "program": "our DFT code", "energy_above_hull_meV_per_atom": 0, "magnetic_order": "none"}, "notes_on_the_results": {"notes": ["Within 1.5 eV of the Fermi level the density of states, per eV and atom and averaged over about 0.1 eV, is highest (1.54) at −0.80 eV. It stays above half of that from −0.93 to −0.53 eV. Within 1.5 eV of the Fermi level it is lowest (0.36) at +1.20 eV.", "The remaining notes are on the crystal's structure and ground state.", "The crystal's relaxation moved far from the starting structure."]}, "run_times": {"this_property": ["Our DFT code, r²SCAN single point with density of states, 2 runs (6 atoms, 256 k-points, 1,575-point k-mesh for the density of states): 22 to 23 s each on 4 vCPUs (AMD EPYC).", "Of these, the runs added for the analysis of the shells (methods run: r²SCAN) used 88 vCPU-seconds.", "Of these, the runs added for the analysis of the Fermi level (methods run: r²SCAN) used 92 vCPU-seconds.", "A calculation may also rest on runs that weren't added for it."]}}